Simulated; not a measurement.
{"formula": "LaVO4", "space_group": "P2_1/c", "property": "the optical frequencies, with the atoms that move in each", "method": {"name": "lattice dynamics at Γ, starting from the crystal as relaxed in optB86b-vdW", "program": "VASP 6.6.1", "run_in": "optB86b-vdW", "as_run": ["VASP calculated the vibrations at Γ from displacements in optB86b-vdW, for the relaxed crystal."], "in_general": "The harmonic frequencies at the zone centre of the primitive cell are calculated in the ground state's own method and magnetic order, for a metal or an insulator. They leave out the longitudinal shift, anharmonicity and the rest of the zone, so they can't show that a crystal is stable. Against 15 or more crystals' measurements, r²SCAN's and HSE06's highest frequency was typically 2 or 3% off, more if soft. Our DFT code gives the force constants, or VASP the forces on displaced atoms, from which our own scripts take them. The scripts impose the crystal's symmetry and the acoustic sum rule, and find the modes."}, "notes": ["VASP calculated the vibrations at Γ from displacements in optB86b-vdW, for the relaxed crystal."], "structure": {"cell": {"a": 6.712, "b": 7.278, "c": 8.384, "beta": 125.79}, "sites": [["La", "4e", 0.1733, 0.1567, 0.2769], ["V", "4e", 0.3153, 0.6654, 0.1993], ["O", "4e", 0.1119, 0.6543, 0.6137], ["O", "4e", 0.1821, 0.0019, 0.7554], ["O", "4e", 0.343, 0.6061, 0.0167], ["O", "4e", 0.387, 0.2211, 0.1169]], "relaxed_in": "optB86b-vdW", "starting_structure": "a measured one from the Crystallography Open Database"}, "values": {"lowest_optical_vibration_at_Γ_in_cm⁻¹": 64, "highest_vibration_at_Γ_without_the_longitudinal_shift_in_cm⁻¹": 876}, "notes_on_the_results": {"notes": ["Optical vibrations at Γ in cm⁻¹, each with the element that has the largest share of its kinetic energy: 64 (70% La), 71 (77% La), 77 (75% La), 90 (72% La), 91 (62% La), 97 (54% O), 101 (73% La), 102 (81% La), 116 (78% La), 120 (62% O), 125 (75% La), 128 (63% O), 133 (68% O), 143 (55% O), 153 (54% O), 154 (92% O), 154 (71% O), 157 (46% O), 164 (36% O), 168 (48% La), 169 (41% V), 186 (48% O), 187 (74% O), 196 (81% O), 202 (53% O), 219 (85% O), 226 (83% O), 227 (78% O), 229 (77% O), 237 (71% O), 249 (80% O), 251 (97% O), 253 (93% O), 281 (88% O), 288 (91% O), 294 (80% O), 299 (94% O), 319 (85% O), 321 (94% O), 337 (96% O), 349 (88% O), 359 (94% O), 360 (95% O), 376 (95% O), 381 (89% O), 383 (88% O), 391 (90% O), 413 (79% O), 419 (93% O), 422 (73% O), 427 (77% O), 429 (95% O), 468 (82% O), 763 (66% O), 765 (67% O), 770 (65% O), 782 (67% O), 788 (65% O), 788 (69% O), 807 (71% O), 816 (72% O), 826 (70% O), 829 (79% O), 835 (69% O), 845 (97% O), 848 (86% O), 864 (83% O), 865 (97% O), 876 (78% O). In a polar crystal these are the transverse frequencies.", "Each element's frequency in cm⁻¹, if one of its atoms moved in every primitive cell, all in step, with the other atoms held, as a root mean square over sites and directions: La 127, V 504 and O 481. The root mean square of all the frequencies at Γ, with the three acoustic ones as zero, is 447 cm⁻¹."]}, "run_times": {"this_calculation": ["VASP, optB86b-vdW forces in one displaced cell for Γ phonons, 36 runs (24 atoms, 36 k-points): 8.6 to 23 min each on 16 vCPUs, summing to 8.3 h."]}}